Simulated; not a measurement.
{"formula": "Y3Sc2Zn3", "space_group": "Immm", "property": "relaxed structure and formation energy", "method": {"name": "r²SCAN", "program": "dft", "known_error": "On alloys and other crystals with few anions or none in our tests, it missed measured formation enthalpies by 0.05 eV per atom and volumes by 1.5% on average. Its competing phases and elements may have used any of our builds. Put on one zero, their energies agreed within 0.13 meV per atom in nine of ten, but about one magnetic run in fifty ended in another state."}, "notes": ["A learned potential took the relaxation's first steps, and DFT finished it. No distortion of lower symmetry was looked for, except any that an order of spins or orbitals brings, so the crystal may be unstable against one.", "The hull is built from a list of measured and predicted phases of these elements, in the same method. Most of those were relaxed by a learned potential and then loosely by DFT, which in a few left the potential's cell as it was.", "In our tests the cohesive energies of 22 transition metals missed by 0.4 eV per atom on average, and a compound carries its elements' errors in proportion.", "The states at the Fermi level are averaged over about 0.1 eV.", "A label such as Y1 counts that element's sites, in the structure's order.", "The formation energy is relative to hcp Y (ferromagnetic in r²SCAN, unlike the real metal; the moments lower that metal by about 40 meV per Y atom), hcp Sc (ferromagnetic in r²SCAN, unlike the real metal; the moments lower that metal by about 40 meV per Sc atom) and hcp Zn.", "Our list of phases has no other structure of this formula, so none was compared."], "structure": {"cell": {"a": 3.515, "b": 5.059, "c": 20.888}, "sites": [["Y", "2a", 0, 0, 0], ["Y", "4j", 0.5, 0, 0.3786], ["Sc", "4i", 0, 0, 0.2307], ["Zn", "2c", 0.5, 0.5, 0], ["Zn", "4j", 0.5, 0, 0.1233]], "relaxed_in": "r²SCAN", "before_relaxation": {"source": "a calculated one from the Alexandria database", "space_group": "Immm", "cell": {"a": 3.524, "b": 5.071, "c": 20.913}, "sites": [["Y", "2a", 0, 0, 0], ["Y", "4j", 0.5, 0, 0.3777], ["Sc", "4i", 0, 0, 0.2317], ["Zn", "2c", 0.5, 0.5, 0], ["Zn", "4j", 0.5, 0, 0.1226]]}}, "values": {"formation_energy_eV_per_atom": -0.281, "energy_above_hull_meV_per_atom": 29, "cohesive_energy_eV_per_atom": 3.39, "band_gap_eV": 0.0, "states_at_fermi_level_per_eV_per_atom": 1.19, "unenhanced_sommerfeld_coefficient_mJ_per_K2_per_mol_of_atoms": 2.8, "density_g_per_cm3": 4.94, "volume_Å3_per_atom": 23.21, "magnetic_order": "none", "dimensions_of_bonding": 3, "is_polar": false, "nearest_neighbours_Å": {"Sc–Zn": 2.85, "Y–Zn": 3.08}, "neighbours": {"Y1": "8 Zn (4 at 3.08 and 4 at 3.12 Å) and 6 Y (2 at 3.52 and 4 at 3.58 Å)", "Y2": "6 Zn at 3.08 Å, 4 Sc (2 at 3.41 and 2 at 3.55 Å) and 4 Y (2 at 3.52 and 2 at 3.58 Å)", "Sc": "2 Zn at 2.85 Å (76° apart), 6 Sc (4 at 3.18 and 2 at 3.52 Å) and 4 Y (2 at 3.41 and 2 at 3.55 Å)", "Zn1": "8 Y at 3.08 Å", "Zn2": "2 Sc at 2.85 Å and 6 Y (4 at 3.08 and 2 at 3.12 Å)"}, "shortest_distances_of_other_pairs_Å": {"Zn–Zn": 3.52}, "lowest_mixture_of_other_formulas": [{"formula": "Y2Zn", "space_group": "Pnma", "share_of_atoms": 0.562, "formation_energy_eV_per_atom": -0.273, "structure_is_from": "OQMD"}, {"formula": "ScZn", "space_group": "Pm-3m", "share_of_atoms": 0.25, "formation_energy_eV_per_atom": -0.407, "structure_is_from": "the Materials Project"}, {"formula": "Sc2Zn", "space_group": "Pnma", "share_of_atoms": 0.188, "formation_energy_eV_per_atom": -0.295, "structure_is_from": "OQMD"}], "energy_above_that_mixture_meV_per_atom": 29}, "notes_on_the_results": {"notes": ["No lower state came from starting with parallel or opposed spins."]}, "run_times": {"relaxation_and_ground_state": ["The learned potential PET-MAD, first guess at the structure, which DFT may not use (8 atoms): 11 s on 4 vCPUs (AMD EPYC).", "r²SCAN single point, 16 runs (8 atoms): from 11 s (336 k-points, light settings) to 57 s (336 k-points, spin-polarised, light settings) on 4 vCPUs (AMD EPYC), summing to 8.3 min.", "r²SCAN single point, 4 runs (16 atoms, spin-polarised, light settings): from 24 s (168 k-points) to 42 s (196 k-points) on 16 vCPUs (AMD EPYC), summing to 2.2 min.", "r²SCAN relaxation (8 atoms, 288 k-points, 5 steps): 13 s on 16 vCPUs (AMD EPYC).", "r²SCAN single point with band energies (8 atoms, 336 k-points, bands at 229 k-points): 11 s on 16 vCPUs (AMD EPYC).", "Together these used 76 vCPU-minutes."]}}